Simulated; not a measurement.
{"property": "core-level binding energies and their shifts (XPS)", "surface": "Ru(0001), with a full layer of H in fcc hollows", "species": "PCl3 (phosphorus trichloride), adsorbed whole. Its P is bonded to 1 Ru of the surface.", "structure_from": "r²SCAN+rVV10 in our DFT code relaxed it, after a search with a learned potential. It's the lowest structure found in which the adsorbate stays whole, and its reactions, which may lead lower, weren't searched for. In that functional it lies at -0.80 eV from the clean slab and the free adsorbate.", "series": ["Core levels after adsorption of the compounds MCl3 on Ru(0001), with a full layer of H in fcc hollows, changing the central atom M", "Core levels after adsorption of PCl3 on Ru(0001), changing how the surface is ended"], "slab": "The slab was cut from the bulk crystal, with 4 atomic layers. The lowest 2 are held at the bulk's places. Here its cell has 64 Ru, 16 H, P and 3 Cl in all, on 1.01 nm², which makes 0.99 of the added species per nm².", "definition": "A binding energy is the energy that takes one electron out of that atom's core shell, with the other electrons relaxed and the nuclei held, as in the main line of an X-ray photoelectron spectrum (XPS). It counts from the Fermi level. For a shift from a gas, the clean face's work function is added. A shift is this line less the other, so that a positive one is a higher binding energy. Its initial-state part is the change in the depth of the shell's Kohn–Sham level without a hole, and its final-state part is the rest, which is negative where the hole is better screened. Satellites, multiplets and vibrations are left out.", "method": "Plane-wave PAW DFT in VASP 6.6.1, in r²SCAN, RPBE and PBEsol, all on that one structure, with a cutoff of 450 eV, real-space projectors, Gaussian smearing of 0.15 eV, a shifted 3×3 mesh, and the Coulomb kernel cut off across the vacuum. The PAW files are Ru, H, P_GW and Cl_GW. Each energy is the difference of two self-consistent total energies, with and without the hole (ΔSCF). The hole is spherical and has no spin, and the rest of the core is frozen. The runs have no spin. The electron goes to the Fermi level. Our own classical correction, for a charge and its mirror image with the calculated dipole, takes out the repulsion of the hole's periodic images. Charges are Bader's, from critic2, and count the hole's own. They're only a rough guide to a shift, since a hole makes its atom's basin swell, and the border between two atoms of one element moves easily. So a species' gain of Bader electrons overstates what the hole draws from the slab, most of all where its atom is bonded to the surface. A bond here is a distance within about 0.4 Å of the sum of two covalent radii.", "scale": "The calculation gives only differences, so each functional is made to match one measured line of each element, which no shift depends on: P 2p3/2 at 137.04 eV in PH3 gas (our estimate from the 136.87 eV of Perry et al., 1974, on a later calibration); Cl 2p3/2 at 207.39 eV in HCl gas (as given by Beach, 1985); Ru 3d5/2 at 280 eV from the Fermi level in ruthenium (as given by the X-Ray Data Booklet).", "known_errors": "Our lab check was on faces of metals, clean and with atoms or small molecules. r²SCAN missed 19 measured shifts of the substrate's own top atoms by 0.07 eV on average, or 20% of their mean size (RPBE by 0.06 eV and PBEsol by 0.06 eV), and by 0.1 at most, and had the right sign in 15 of the 15 of 0.2 eV or more. It missed 34 binding energies by 0.20 eV on average, or 0.05% (RPBE by 0.26 eV and PBEsol by 0.27 eV), and by 0.7 at most. In a change of those from one species or surface to another it missed by 0.29 eV, or 23% of the changes' mean size. That met our own marks. It had no case like this one, with such a species on this sort of substrate, so these values' errors may be larger. On the molecules by which we chose the PAW files, r²SCAN's shifts differed on average from those of all-electron PySCF, whose whole core relaxes, by 0.25 eV for P (7%; 6 molecules; 0.10 eV in the final-state part alone), 0.09 eV for Cl (3%; 7 molecules; 0.03 eV in the final-state part alone) and 0.34 eV for Ru (5%; 3 molecules; 0.07 eV in the final-state part alone). In tests on Al, Cu or Ru, a line moved by 0.02 eV on average and 0.07 at most with the holes twice as far apart, at the same coverage (6 holes, in PBEsol); by 0.01 eV on average and 0.02 at most with a finer k-mesh (6 holes, in PBEsol); by 0.04 eV on average and 0.14 at most with a cutoff of 600 eV and exact projectors (6 holes, in r²SCAN). At the top of a tall species the holes' distance moved one by 0.11 eV. No thicker slab of a metal was tested. No shift of a surface species from a free molecule was checked against measurements, and such a one also has the error of the face's vacuum level. The lines are for this coverage, and include the field of the species in the other cells. In three PBEsol tests outside metals, a quarter of the coverage moved a line by 0.14 to 0.37 eV, or 14 to 27% of the species' change to the vacuum level. A line also depends on its structure: bonds 0.02 Å shorter moved one molecule's Hf 4f by 0.22 eV.", "substrate": {"about": "Its own lines are of a hole in a supercell of 96 atoms of the bulk crystal, at the slab's calculated lattice. The scales' crystals have lattices of their own, so even a pure metal's line can differ a little from the one that sets its scale.", "binding_energy_eV": {"Ru 3d5/2": {"r²SCAN": 279.99, "RPBE": 280.0, "PBEsol": 279.99}}, "clean_face's_work_function_eV": {"r²SCAN": 5.0, "RPBE": 4.84, "PBEsol": 5.03}, "work_function_with_the_species_in_r²SCAN_eV": 4.82}, "lines": [{"line": "P 2p3/2", "atom": "P1", "which_is": "P in PCl3, bonded to 3 Cl, and to Ru of the surface", "atoms_like_it_with_itself": 1, "bond_lengths_ang": {"Cl": [2.04, 2.04, 2.04], "surface Ru": [2.22]}, "height_over_the_clean_face's_outermost_heavy_atom_ang": 2.7, "binding_energy_eV": {"r²SCAN": 132.43, "RPBE": 132.25, "PBEsol": 132.26}, "shifts": [{"from": "free PCl3's P bonded to 3 Cl", "eV": {"r²SCAN": -2.42, "RPBE": -2.55, "PBEsol": -2.45}, "initial-state_part_in_r²SCAN_eV": 0.91, "final-state_part_in_r²SCAN_eV": -3.33}], "in_r²SCAN": {"bader_charge_without_and_with_the_hole_e": [1.71, 0.73], "species'_gain_of_bader_electrons_with_the_hole": 1.04, "correction_for_the_hole's_images_already_included_eV": 0.0}}, {"line": "Cl 2p3/2", "atom": "Cl2", "which_is": "Cl in PCl3, bonded to P", "atoms_like_it_with_itself": 3, "bond_lengths_ang": {"P": [2.04]}, "height_over_the_clean_face's_outermost_heavy_atom_ang": 3.6, "binding_energy_eV": {"r²SCAN": 199.4, "RPBE": 199.31, "PBEsol": 199.32}, "shifts": [{"from": "free PCl3's Cl bonded to P", "eV": {"r²SCAN": -1.99, "RPBE": -2.14, "PBEsol": -2.03}, "initial-state_part_in_r²SCAN_eV": 0.39, "final-state_part_in_r²SCAN_eV": -2.38}], "in_r²SCAN": {"bader_charge_without_and_with_the_hole_e": [-0.54, 0.03], "species'_gain_of_bader_electrons_with_the_hole": 0.71, "correction_for_the_hole's_images_already_included_eV": -0.03}}, {"line": "Ru 3d5/2", "atom": "Ru3", "which_is": "surface Ru bonded to 3 H and 9 Ru, and to P of the species", "atoms_like_it_with_itself": 1, "bond_lengths_ang": {"H": [1.81, 1.82, 1.82], "Ru": "2.76 to 2.99", "species P": [2.22]}, "height_over_the_clean_face's_outermost_heavy_atom_ang": 0.4, "binding_energy_eV": {"r²SCAN": 280.03, "RPBE": 280.0, "PBEsol": 279.96}, "shifts": [{"from": "the substrate's own line", "eV": {"r²SCAN": 0.03, "RPBE": 0.01, "PBEsol": -0.03}, "initial-state_part_in_r²SCAN_eV": -0.09, "final-state_part_in_r²SCAN_eV": 0.12}], "in_r²SCAN": {"bader_charge_without_and_with_the_hole_e": [0.16, -0.16], "correction_for_the_hole's_images_already_included_eV": 0.0}}], "agreement_of_the_functionals": {"shifts_whose_sign_they_agree_on": 2, "shifts_whose_sign_they_disagree_on": 0, "other_shifts_within_0.1_eV_of_zero_in_one_or_more": 1, "their_mean_span": "0.12 eV, or 8% of the shifts' mean size"}, "clean_face's_top_atoms'_binding_energies_in_r²SCAN_eV": ["Ru bonded to 3 H and 9 Ru, 0.0 Å deep: 279.77", "Ru bonded to 12 Ru, 2.1 Å deep: 280.10"], "structure": {"about": "In Å, with z along the outward normal. The atoms with lines are numbered, and the rest of the species and the slab's nearest atoms follow.", "cell_ang": [[10.788, 0.0, 0.0], [-5.394, 9.343, 0.0], [0.0, 0.0, 20.0]], "atoms": ["P1 0.00 0.00 0.00", "Cl2 -1.57 0.89 0.95", "Ru3 0.01 0.00 -2.22", "Cl 0.01 -1.80 0.95", "Cl 1.56 0.91 0.95", "H 1.48 -0.86 -1.62", "H -1.48 -0.86 -1.63", "H 0.00 1.71 -1.63", "Ru -1.36 -2.36 -2.70", "Ru -2.71 -0.01 -2.70", "Ru 1.36 -2.35 -2.70", "Ru -1.35 2.36 -2.70", "Ru 2.72 -0.01 -2.70", "Ru 1.36 2.35 -2.69", "H -2.71 1.56 -1.68", "H 0.00 -3.13 -1.68", "H 2.71 1.56 -1.68", "Ru 0.00 -1.54 -4.78", "Ru 1.34 0.77 -4.78", "Ru -1.33 0.77 -4.78"]}, "run_times": ["the ground state of a slab in VASP, in PBEsol and then RPBE and then r²SCAN (84 atoms): 1,740 s on 16 vCPUs (AMD EPYC).", "a core hole of a slab in VASP, in PBEsol and then RPBE and then r²SCAN, 3 runs (84 atoms): 1,233 to 1,760 s each on 16 vCPUs (AMD EPYC)."]}